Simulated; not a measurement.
{"formula": "Rh2VSn", "space_group": "I4/mmm", "property": "relaxed structure and ground state", "method": {"name": "r²SCAN", "program": "VASP 6.6.1", "in_general": "The crystal is relaxed with density functional theory in VASP, a plane-wave PAW code, using r²SCAN, a meta-GGA functional, with spin. DFT starts from a learned potential's guess (PET-MAD or PET-OMat) where that lies near the starting structure, and from the starting structure too where the guess goes far. A few collinear magnetic orders are tried wherever a moment survives, and the relaxation keeps the starting symmetry unless such an order lowers it. All this is at 0 K, for perfectly ordered crystals, without zero-point energy, spin–orbit coupling, a Hubbard U or long-range dispersion forces. VASP gives the energies, forces and stresses, and our own optimiser moves the atoms and the cell, with the stress corrected for the finite cutoff.", "caveats": ["Grey tin, the reference for Sn, really lies about 0.02 eV per atom below white tin, the metal (Mehl et al., arXiv:2010.07168), and r²SCAN makes that 0.13. So a metal's formation energy can be about 0.1 eV too high for each Sn atom, as our fit to measured intermetallics also finds, with a wide scatter. That changes its energy above competing phases only as far as elemental Sn is one of those competing phases.", "In our tests r²SCAN made most magnetic metals' net moments too large, a few by over half. A weak moment can be several times too large, and even a large one may not be real."]}, "notes": ["Grey tin, the reference for Sn, really lies about 0.02 eV per atom below white tin, the metal (Mehl et al., arXiv:2010.07168), and r²SCAN makes that 0.13. So a metal's formation energy can be about 0.1 eV too high for each Sn atom, as our fit to measured intermetallics also finds, with a wide scatter. That changes its energy above competing phases only as far as elemental Sn is one of those competing phases.", "In our tests r²SCAN made most magnetic metals' net moments too large, a few by over half. A weak moment can be several times too large, and even a large one may not be real."], "structure": {"cell": {"a": 4.128, "c": 7.17}, "sites": [["Rh", "4d", 0, 0.5, 0.25], ["V", "2a", 0, 0, 0], ["Sn", "2b", 0, 0, 0.5]], "relaxed_in": "r²SCAN", "starting_structure": "a measured one from the Crystallography Open Database", "before_relaxation": {"space_group": "I4/mmm", "cell": {"a": 4.062, "c": 7.291}, "sites": [["Rh", "4d", 0, 0.5, 0.25], ["V", "2a", 0, 0, 0], ["Sn", "2b", 0, 0, 0.5]]}}, "values": {"volume_Å3_per_atom": 15.28, "density_g_per_cm3": 10.2, "formation_energy_eV_per_atom": -0.489, "cohesive_energy_eV_per_atom": 5.16, "band_gap_eV": 0.0, "magnetic_order": "antiferromagnetic", "net_spin_moment_μB_per_formula_unit": 0.0, "largest_atomic_spin_moment_μB": 1.82}, "measured": ["Measured at an unlisted temperature: a = 4.062 Å and c = 7.291 Å (Suits, Solid State Communications 18, 423, 1976; COD 1522974). The relaxed volume is 1.6% larger."], "notes_on_the_results": {"notes": ["Relaxed Rh₂VSn: space group I4/mmm, 4 atoms in the primitive cell, 15.28 Å³ per atom, 10.20 g/cm³", "Neighbours: Rh has 4 V at 2.73 Å, 4 Sn at 2.73 Å and 4 Rh at 2.92 Å [cuboctahedron]. V has 8 Rh at 2.73 Å and 4 Sn at 2.92 Å [cuboctahedron]. Sn has 8 Rh at 2.73 Å and 4 V at 2.92 Å [cuboctahedron].", "Formation energy: −0.489 eV per atom, from fcc Rh (space group Fm-3m), bcc V (space group Im-3m) and grey Sn (space group Fd-3m).", "Cohesive energy: 5.16 eV per atom, from free atoms. The elements' own are Rh 5.42, V 4.65, Sn 3.22. These all leave out spin–orbit coupling, which usually lowers a free atom's energy more than a bound one's, and so would probably lower the crystal's cohesive energy by up to about 0.18 eV per atom.", "Magnetism: antiferromagnetic, with no net moment. Spins are opposed in all of the V–V pairs at 4.13 Å and in half at 4.62 Å. The spins form (111) layers 1.4 Å apart, two up and two down. The moments within atomic spheres, whose radii are about 0.4 of each atom's shortest bond and so grow with it, are V ±1.82 μB.", "This is the lowest state found from seven collinear starts. On the structure relaxed from parallel spins, rougher runs with fewer k-points give the states these energies in meV per V, by the share of V–V pairs that are opposed: this order (all at 4.11 Å, half at 4.63 Å and all at 7.20 Å), −7.2; half at 4.11 Å, half at 4.63 Å and none at 7.20 Å, −0.9; parallel, 0; half at 4.11 Å, half at 4.63 Å and all at 7.20 Å, +4.6. With each relaxed and with the full k-points, this state lies 9.0 meV per V below parallel spins. The list leaves out further states, from +5.1 up.", "Band gap (r²SCAN): none, so it is a metal. The density of states at the Fermi level, averaged over about 0.1 eV, is 0.35 per eV per atom."]}, "run_times": {"this_calculation": ["VASP, r²SCAN single point, 7 runs (light settings): from 51 s (4 atoms, 75 k-points, spin-polarised) to 33 min (16 atoms, 128 k-points, spin-polarised) on 4 vCPUs (AMD EPYC), summing to 60 min.", "VASP, r²SCAN single point, 4 runs (spin-polarised): from 7.7 min (8 atoms, 256 k-points, light settings) to 39 min (16 atoms, 512 k-points) on 16 vCPUs, summing to 90 min.", "The learned potential PET-OMat, finite-difference Hessian to precondition DFT's relaxation, 5 runs: from 8 s to 14 s (both of those: 4 atoms) on 4 vCPUs (AMD EPYC), summing to 52 s.", "VASP, r²SCAN relaxation, 4 runs (spin-polarised, 2 steps): from 1.8 min (4 atoms, 400 k-points) to 11 min (8 atoms, 192 k-points) on 16 vCPUs, summing to 30 min.", "VASP, r²SCAN relaxation (16 atoms, 512 k-points, spin-polarised, 4 steps): 48 min on 32 vCPUs (Intel Xeon).", "VASP, r²SCAN single point with band energies (16 atoms, 512 k-points, bands at 60 k-points, spin-polarised): 36 min on 32 vCPUs (Intel Xeon).", "Together these used 80 vCPU-hours."]}}